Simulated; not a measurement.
{"formula": "SrSe", "space_group": "Fm-3m", "property": "point defect", "of": {"defect": "As on Se's site"}, "method": {"name": "r²SCAN+rVV10 supercell at one k-point, searched from several starting structures in PBEsol, corrected for its size, and set against HSE06's band edges", "program": "VASP 6.6.1, with our DFT code for the band edges and the permittivity, and pydefect 0.10.1 for the correction", "known_error": "Twenty-four acceptors' levels were 0.26 eV from measured ones on average, and mostly too deep; formation energies were 0.5 eV off for Schottky and Frenkel pairs, nearly all in halides, and a like calculation of neutral oxygen vacancies was 0.8 eV off."}, "notes": ["Charges from +3 to −1 were calculated, in a supercell of 54 atoms whose images lie 13.2 Å apart. There, at one mean-value k-point, away from Γ, VASP relaxed 18 defect structures with PBEsol, and then, with r²SCAN+rVV10, the best at each charge that the defect held. A relaxation stops, often at its first step in the second functional, once it is predicted to gain under 4 meV more in the first or 8 meV in the second, and that gain is counted. One that runs out of steps may have up to 50 meV left. The size correction (after Kumagai and Oba) uses a static permittivity of 10.2.", "Each charge's spin was chosen at a k-point that splits degenerate levels, and in PBEsol unless another came close there, so a higher one may be the true one. Only the nearest neighbours are listed, so longer bonds may be left out. HSE06 often makes so wide a gap too narrow, by a few tenths of an eV or, in the widest, by over 2 eV, so levels may lie further from one edge or both than is given, and one just inside the true gap may be missed. The edges' error also passes into the formation energies of charged states, and of those with a shallow or localised carrier.", "The remaining notes are on the crystal's structure and ground state.", "The gap in r²SCAN+rVV10 is typically 20 to 30% too narrow, by our tests."], "values": {"host_band_gap_eV": 3.06, "stable_charges": [1, 0, -1], "transition_levels": [{"charges": "+1/0", "above_valence_band_eV": 0.44, "below_conduction_band_eV": 2.62}, {"charges": "0/-1", "above_valence_band_eV": 1.27, "below_conduction_band_eV": 1.8}], "formation_energy_with_fermi_level_at_valence_band_top_eV": {"+3": 0.8, "+2": 0.87, "+1": 0.53, "0": 0.97, "-1": 2.24}, "formation_energy_with_fermi_level_in_mid_gap_eV": 0.71, "growth_for_these_energies": {"favours_the_defect": "most", "chemical_potentials_from_elements_at_0_K_eV": {"As": -0.36, "Se": -2.54}, "in_equilibrium_with": ["solid SrAs from the Materials Project"]}, "unpaired_electrons": {"+1": 2, "0": 1, "-1": 0}, "capture_of_a_carrier": {"charge_before": 0, "captures": "electron", "zero_phonon_line_eV": 1.8, "relaxation_energy_eV": 0.44, "mean_phonon_energy_meV": 19, "huang_rhys_factor": 22.7, "classical_barrier_to_nonradiative_capture_eV": 1.06, "emission_peak_if_radiative_eV": 1.36, "emission_width_at_300_K_eV": 0.36}}, "structure": {"cell": {"a": 6.243}, "sites": [["Sr", "4a", 0, 0, 0], ["Se", "4b", 0.5, 0.5, 0.5]], "relaxed_in": "r²SCAN+rVV10", "starting_structure": "a measured one from the Crystallography Open Database"}, "ground_state": {"method": "r²SCAN+rVV10", "program": "our DFT code", "energy_above_hull_meV_per_atom": 0, "magnetic_order": "none"}, "notes_on_the_results": {"notes": ["Aligned by the mean electrostatic potential, HSE06's valence-band top lies 0.32 eV below r²SCAN+rVV10's, and its conduction-band bottom 0.18 eV above r²SCAN+rVV10's, whose gap is 2.57 eV with the supercell's settings. Unless it is said below, a deep level stays put while those edges move, so its depth changes by that edge's shift.", "At a charge of −1, it has 6 Sr at 3.05 Å, where Se had 6 Sr at 3.12 Å. At a charge of 0, with one unpaired electron and 70% of the atoms' spin on one As, it has 6 Sr at 3.14 Å, where Se had 6 Sr at 3.12 Å. At a charge of +1, with two unpaired electrons and 66% of the atoms' spin on one As, it has 6 Sr at 3.25 Å, where Se had 6 Sr at 3.12 Å.", "At a charge of +3 it or the atoms near it can rearrange, but the best such structure that was found misses being stable by 0.27 eV where it comes nearest: it has 2 Se at 2.46 Å and 3 Sr at 2.84 to 3.12 Å, where Se had 6 Sr at 3.12 Å (of which 3 Sr are now 4.50 to 5.00 Å away), and lies 2.0 Å off the site, and one Sr atom has moved 0.9 Å away from the defect's site.", "At a charge of 0 the defect can capture an electron from the conduction-band bottom, which frees 1.80 eV. The atoms then move, by 2.6 amu^½ Å in mass-weighted distance, and give 0.44 eV to phonons, so the emission peaks at 1.36 eV. Of that relaxation, 0.18 eV is the correction for the cell's size, mostly for the ions' polarisation beyond it. The motion and its forces are only those within the cell. By the forces that set off that motion, the phonons' mean energy is 19 meV, and so the Huang–Rhys factor is 23. That makes the band 0.22 eV wide at half its height in the cold, and 0.36 eV at 300 K. The two states' parabolas cross 1.1 eV up, which is the classical barrier to capture without light. Any error in HSE06's gap passes into these energies. Stiff modes rule the phonons' mean energy, so the Huang–Rhys factor is a lower bound. In our tests in GaN, this method's emission peaks were 0.15 to 0.9 eV too low.", "With the Fermi level less than 0.82 eV below the conduction-band bottom its energy is below zero, so it would form until it had pushed the Fermi level back."]}, "run_times": {"this_property": ["Our DFT code, r²SCAN single point, 2 runs (2 atoms): 4 s (5×5×5 k-mesh) and 5 s (9×9×9 k-mesh) on 4 vCPUs (AMD EPYC).", "Our DFT code, r²SCAN single point with band energies, 2 runs (2 atoms, 5×5×5 k-mesh): 3 s (bands at 6 k-points) and 5 s (bands at 46 k-points) on 4 vCPUs (AMD EPYC).", "Our DFT code, HSE06 single point with band energies (2 atoms, 5×5×5 k-mesh, bands at 1 k-point): 9 s on 16 vCPUs (Intel Xeon).", "Our DFT code, r²SCAN single point with band energies (2 atoms, 7×7×7 k-mesh, bands at 4 k-points): 6 s on 4 vCPUs (Intel Xeon).", "Our DFT code, r²SCAN DFPT Γ-point phonons, permittivity and Born charges with their ground state (2 atoms, 5×5×5 k-mesh, further k-points of its own for the field's response): 25 s on 4 vCPUs (Intel Xeon).", "pydefect, finite-size charge corrections, 22 runs: 1 to 4 s each on 4 vCPUs (AMD EPYC), summing to 52 s.", "Its runs, timed or not, include those on the perfect crystal, and any on an element, but not those behind its hull of competing phases."]}}